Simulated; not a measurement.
{"layers_of": "RuCp", "formula": "RuC5H5", "series": "Only the coverage changes.", "abbreviations": {"Cp": "cyclopentadienyl, C5H5"}, "face": "RuAl(110)", "about": "Part of a network of reactions for the thermal atomic layer deposition of RuAl on itself. The slab was cut from the crystal at rev-vdW-DF2's lattice (a = 2.993 Å), and is 6.3 Å thick, with its lowest 50% of atoms held and Al and Ru outermost. In rev-vdW-DF2 its surface energy is 42% above that of the lowest face that was tried, (100), at chemical potentials midway between those of the film's equilibria with its two neighbouring solids. In rev-vdW-DF2's tests of this slab with Cl, CO and an adatom, a finer k-mesh than the energies' moved an energy of adsorption by up to 0.007 eV (0.4%), a wider cell (where the site was the same) by 0.01 eV (0.6%), and more held layers by 0.05 eV (2.7%), where the percentages are of those energies' mean size. The clean slab has no moment in rev-vdW-DF2, but r²SCAN+rVV10 has a magnetic state that is 1 meV an atom lower, which isn't used.", "method": "Plane-wave PAW DFT in our DFT code. rev-vdW-DF2 made the structures and vibrations, from starts that learned potentials proposed, and r²SCAN+rVV10, optB88-vdW and RPBE are single points on those structures. optB88-vdW is close kin to rev-vdW-DF2, so their agreement shows little. RPBE has no dispersion, so it binds large fragments too weakly, to the slab and to each other. A star marks what is adsorbed. Energies are electronic, with no zero-point energy unless they say so. PET-MAD ran with D3 dispersion. The slab is Al32Ru32, with its lowest 32 atoms held, in a cell of 1.01 nm² by 27.5 Å, with a dipole correction. Its k-mesh is 2×2 shifted for structures and 3×3 for energies, which are extrapolated from a Gaussian smearing of 0.2 eV. Each energy had a search for lower electronic states. rev-vdW-DF2's also tested for a magnet, and the other methods have spin only where it found one. Each layer is the lowest that was found with every copy whole and touching the slab, and with no atom of the slab over about 1.8 Å from its site. It has to repeat with the cell, so an order that doesn't fit is missed. Copies may not come within bonding distance, of about 1.25 single bonds, except by metal, Si or B atoms, or as bare P. Nothing here tests a layer against breaking up, or against a compound of the film. The cell holds only a few copies, and some counts can't pack evenly in it. So where the binding jumps, and by how much, depends on the cell as well as on the ligand. ", "known_errors": ["Against 9 binding energies of H, O and small molecules on Ru, Rh and Ir, derived from measurements, the mean absolute error was 0.33 eV (29% of the mean size) in rev-vdW-DF2, 0.49 (43%) in r²SCAN+rVV10, 0.33 (29%) in optB88-vdW and 0.29 (25%) in RPBE. In rev-vdW-DF2, all of them were too strong. RPBE's error is mostly that of NH₃ and two alkanes, which it binds too weakly or not at all. In rev-vdW-DF2, 7 differences between them of over 0.2 eV (0.61 on average) were 25% off, and 100% had the right sign. So rev-vdW-DF2 missed our pass mark (0.2 eV and 25%, with differences under 50% off and 85% right in sign). Trends between faces are barely tested. No measured case had a halogen, a precursor or a large ligand, or was on Mo or a compound.", "Against the 7 densest layers seen in vacuum on Ru and Rh, the mean absolute error was 0.10 of a layer (17% of the mean size) in rev-vdW-DF2, 0.14 (23%) in r²SCAN+rVV10, 0.10 (17%) in optB88-vdW and 0.08 (14%) in RPBE. Ours end where one more molecule binds by under 30 kT, partly at assumed temperatures, and Cl's and Br's were 56% and 31% too dense in rev-vdW-DF2, though slow sticking may limit the measured ones. Against 2 measured falls of binding with coverage on Ru, the mean absolute error was 0.18 eV (41% of the mean size) in rev-vdW-DF2, 0.15 (34%) in r²SCAN+rVV10, 0.18 (40%) in optB88-vdW and 0.07 (16%) in RPBE. So rev-vdW-DF2 met our pass mark (20% in the layers, and 0.2 eV and 50% in the falls). No measured case was of a large ligand, or on Mo or a compound.", "For 42 random fragments and faces, a search twice as long from another seed differed by 0.010 eV a copy on average over 216 counts (4% of their mean change with coverage), and 0.24 at worst, where no atom of the slab had moved by over 0.8 Å. Where one had, it was 0.037 eV a copy on average over 69 counts (11% of their mean change with coverage), and 0.23 at worst.", "In 54 random cases with no spin in the narrower cells, VASP's r²SCAN+rVV10 gave the changes in a copy's mean energy with coverage within 0.011 eV of this program's on average (2.4% of their mean size), and 0.05 eV at worst."], "search": "At each count the learned potential PET-MAD began 64 to 96 relaxations, of ordered and random arrangements and of changes to the lowest. Another learned potential also ranked the lowest, with short anneals. DFT relaxed up to 4 of each count, and a lower one may exist.", "reaction": "Ru(solid) + 5 CH4(g) → Ru(Cp)* + 7.5 H2(g)", "how_to_read": "A further copy's energy is the mean for those added since the row before. Structures have z from the clean slab's highest atom, and leave out H. Distances between copies leave out H.", "clean_face_in_rev-vdW-DF2": {"sides_Å": [[10.37, 0.0], [-3.46, 9.77]], "repeats_of_its_smallest_cell": 8, "work_function_eV": 4.91, "highest_atoms_Å": "Al 6.91 6.11 -2.12; Al 1.73 6.11 -2.12; Al 5.18 3.67 -2.12; Al 8.64 1.22 -2.12; Al 0.00 3.67 -2.12; Al 3.46 1.22 -2.12; Al 3.46 8.55 -2.12; Al -1.73 8.55 -2.12; Ru 4.32 6.11 -2.13; Ru -0.86 6.11 -2.13; Ru 2.59 3.67 -2.13; Ru 6.05 1.22 -2.13; Ru 7.78 3.67 -2.13; Ru 0.86 1.22 -2.13; Ru 0.86 8.55 -2.13; Ru 6.05 8.55 -2.13; Al 5.18 7.33 0.00; Al 0.00 7.33 0.00; Al 3.46 4.89 0.00; Al 6.91 2.44 0.00; Al -1.72 4.88 0.00; Al 1.73 2.44 0.00; Al 5.18 0.00 0.00; Al 0.00 0.00 0.00; Ru 6.05 4.89 -0.03; Ru 0.87 4.89 -0.03; Ru 4.32 2.44 -0.03; Ru 7.78 0.00 -0.03; Ru -0.86 2.44 -0.03; Ru 2.59 0.00 -0.03; Ru 2.59 7.33 -0.03; Ru -2.59 7.33 -0.03"}, "layers": [{"copies": 1, "per_nm²": 1.0, "each_further_copy_eV": {"rev-vdW-DF2": 4.9, "r²SCAN+rVV10": 5.46, "optB88-vdW": 4.86, "RPBE": 6.06, "range": "1.20 eV, 23% of their mean size (0.60 eV without RPBE)", "signs": "agree"}, "in_rev-vdW-DF2": {"copies_by_their_bonds": {"Ru to 2 Al and 2 Ru": 1}, "bonds_to_the_slab_Å": {"Ru–Al": "2.70 to 2.71", "Ru–Ru": "2.39 to 2.40"}, "mean_bader_charge_e": -0.37, "work_function_eV": 4.21, "largest_move_of_a_slab_atom_Å": 0.11, "structure_Å": "Ru 5.19 3.66 1.71; C 6.11 2.86 3.60; C 6.24 4.29 3.64; C 4.92 4.84 3.63; C 3.99 3.75 3.62; C 4.72 2.53 3.63"}}, {"copies": 2, "per_nm²": 2.0, "each_further_copy_eV": {"rev-vdW-DF2": 5.0, "r²SCAN+rVV10": 5.55, "optB88-vdW": 4.92, "RPBE": 6.36, "range": "1.44 eV, 26% of their mean size (0.63 eV without RPBE)", "signs": "agree"}, "mean_of_all_copies_eV": {"rev-vdW-DF2": 4.95, "r²SCAN+rVV10": 5.51, "optB88-vdW": 4.89, "RPBE": 6.21}, "in_rev-vdW-DF2": {"copies_by_their_bonds": {"Ru to 2 Al and 2 Ru": 2}, "bonds_to_the_slab_Å": {"Ru–Al": "2.58 to 2.83", "Ru–Ru": "2.39 to 2.40"}, "to_the_nearest_other_copy_Å": "3.55", "mean_bader_charge_e": -0.43, "work_function_eV": 3.99, "largest_move_of_a_slab_atom_Å": 0.29, "structure_Å": "Ru -1.98 8.74 1.76; C -3.04 10.01 3.28; C -3.43 8.65 3.50; C -2.28 7.91 3.87; C -1.17 8.82 3.88; C -1.64 10.12 3.56; Ru 1.91 5.98 1.75; C 2.86 4.75 3.39; C 3.26 6.12 3.57; C 2.09 6.88 3.83; C 0.97 5.98 3.81; C 1.45 4.66 3.58"}}, {"copies": 3, "per_nm²": 3.0, "each_further_copy_eV": {"rev-vdW-DF2": 5.27, "r²SCAN+rVV10": 5.83, "optB88-vdW": 5.16, "RPBE": 6.82, "range": "1.66 eV, 29% of their mean size (0.67 eV without RPBE)", "signs": "agree"}, "mean_of_all_copies_eV": {"rev-vdW-DF2": 5.06, "r²SCAN+rVV10": 5.61, "optB88-vdW": 4.98, "RPBE": 6.41}, "in_rev-vdW-DF2": {"copies_by_their_bonds": {"Ru to 2 Al and 2 Ru": 3}, "bonds_to_the_slab_Å": {"Ru–Al": "2.54 to 2.97", "Ru–Ru": "2.38 to 2.44"}, "to_the_nearest_other_copy_Å": "3.40", "mean_bader_charge_e": -0.46, "work_function_eV": 3.91, "largest_move_of_a_slab_atom_Å": 0.25, "structure_Å": "Ru -1.72 8.55 1.75; C -2.31 9.68 3.62; C -2.74 8.32 3.75; C -1.58 7.49 3.74; C -0.44 8.35 3.59; C -0.89 9.70 3.57; Ru 8.28 1.48 1.83; C 8.69 2.13 3.99; C 7.64 2.92 3.44; C 6.55 2.04 3.13; C 6.91 0.71 3.50; C 8.24 0.76 4.01; Ru 2.10 5.85 1.83; C 3.24 4.42 3.12; C 3.67 5.76 3.45; C 2.56 6.45 4.00; C 1.44 5.54 4.01; C 1.87 4.29 3.49"}}, {"copies": 4, "per_nm²": 3.9, "each_further_copy_eV": {"rev-vdW-DF2": 5.1, "r²SCAN+rVV10": 5.49, "optB88-vdW": 5.05, "RPBE": 7.51, "range": "2.46 eV, 43% of their mean size (0.44 eV without RPBE)", "signs": "agree"}, "mean_of_all_copies_eV": {"rev-vdW-DF2": 5.07, "r²SCAN+rVV10": 5.58, "optB88-vdW": 5.0, "RPBE": 6.69}, "in_rev-vdW-DF2": {"copies_by_their_bonds": {"Ru to 2 Al and 2 Ru": 4}, "bonds_to_the_slab_Å": {"Ru–Al": "2.61 to 2.89", "Ru–Ru": "2.41 to 2.43"}, "to_the_nearest_other_copy_Å": "3.13", "mean_bader_charge_e": -0.4, "work_function_eV": 3.85, "largest_move_of_a_slab_atom_Å": 0.1, "structure_Å": "Ru 6.75 6.26 1.81; C 5.18 6.97 3.16; C 5.53 5.67 3.65; C 6.89 5.72 4.08; C 7.36 7.06 3.93; C 6.33 7.83 3.35; Ru 8.44 1.33 1.81; C 6.82 1.20 3.35; C 7.88 0.48 3.92; C 8.99 1.37 4.08; C 8.59 2.67 3.65; C 7.25 2.56 3.17; Ru 3.28 1.38 1.81; C 2.04 0.81 3.63; C 3.39 0.83 4.08; C 3.90 2.16 3.94; C 2.89 2.95 3.36; C 1.73 2.12 3.15; Ru 1.53 6.22 1.81; C 0.31 7.44 3.15; C 1.66 7.58 3.63; C 2.09 6.31 4.08; C 1.00 5.39 3.94; C -0.09 6.07 3.36"}}, {"copies": 5, "per_nm²": 4.9, "each_further_copy_eV": {"rev-vdW-DF2": 10.0, "r²SCAN+rVV10": 10.81, "optB88-vdW": 9.8, "RPBE": 11.73, "range": "1.93 eV, 18% of their mean size (1.01 eV without RPBE)", "signs": "agree"}, "mean_of_all_copies_eV": {"rev-vdW-DF2": 6.05, "r²SCAN+rVV10": 6.63, "optB88-vdW": 5.96, "RPBE": 7.69}, "in_rev-vdW-DF2": {"copies_by_their_bonds": {"Ru to 2 Al and 2 Ru": 3, "Ru to 1 Al and 2 Ru": 1, "C to 1 Ru; Ru to 2 Al and 2 Ru": 1}, "bonds_to_the_slab_Å": {"C–Ru": "2.47", "Ru–Al": "2.50 to 3.08", "Ru–Ru": "2.37 to 3.05"}, "to_the_nearest_other_copy_Å": "2.46 to 3.08", "contacts_of_bonding_length_between_copies": {"Ru–Ru": 2}, "mean_bader_charge_e": -0.49, "work_function_eV": 4.15, "largest_move_of_a_slab_atom_Å": 0.25, "structure_Å": "Ru 8.10 3.37 1.79; C 8.39 4.04 3.93; C 7.80 5.07 3.13; C 6.52 4.61 2.68; C 6.36 3.26 3.15; C 7.52 2.91 3.92; Ru 1.39 -0.44 2.03; C -0.60 -0.42 2.97; C 0.21 0.50 3.69; C 1.28 -0.22 4.28; C 1.13 -1.59 3.91; C -0.05 -1.72 3.12; Ru 7.08 -1.35 1.78; C 8.88 -2.32 5.61; C 8.47 -0.96 5.84; C 7.52 -0.63 4.90; C 7.30 -1.77 4.00; C 8.18 -2.81 4.53; Ru 2.81 3.40 1.97; C 1.25 4.86 2.53; C 0.95 3.57 3.08; C 1.95 3.23 4.04; C 2.92 4.28 4.03; C 2.49 5.28 3.10; Ru 3.42 1.01 2.07; C 4.63 0.32 3.67; C 4.52 1.06 4.94; C 4.17 0.18 5.93; C 4.01 -1.14 5.37; C 4.28 -1.07 4.02"}}], "denser_layers": "The search stopped once further copies bound over 3.5 eV more weakly than a lone one on PET-MAD. Beyond 4 in the cell further copies bind over 3.5 eV more weakly than a lone one in rev-vdW-DF2, so those rows are forced packings. A real layer may saturate well before that.", "whether_the_methods_agree_on_further_copies": {"margin_eV": 0.05, "on_each_member's_sign": {"agree": 5, "disagree": 0}, "on_each_pair's_order": {"agree": 7, "disagree": 2, "too_close_to_tell": 1}}, "run_times": ["a search for a fragment's layers with the learned potential PET-MAD (130 atoms): 1,421 s on 16 vCPUs (AMD EPYC).", "anneals by molecular dynamics, and relaxations with a learned potential, and not DFT, 5 runs (75 to 119 atoms): 107 to 130 s each on one shared H100.", "relaxations with a learned potential, and not DFT, 5 runs (75 to 119 atoms): 1 to 3 s each on one shared H100.", "rev-vdW-DF2 relaxation of a slab in our DFT code, 20 runs (64 to 119 atoms): 22 to 977 s each on 16 vCPUs (AMD EPYC, Intel Xeon).", "rev-vdW-DF2 single point on a slab in our DFT code, with a search for lower electronic states, 7 runs (64 to 119 atoms): 58 to 372 s each on 16 vCPUs (AMD EPYC, Intel Xeon).", "r²SCAN+rVV10 single point on a slab in our DFT code, with a search for lower electronic states, 6 runs (64 to 119 atoms): 100 to 475 s each on 16 vCPUs (AMD EPYC, Intel Xeon).", "optB88-vdW single point on a slab in our DFT code, with a search for lower electronic states, 6 runs (64 to 119 atoms): 39 to 83 s each on 16 vCPUs (AMD EPYC, Intel Xeon).", "RPBE single point on a slab in our DFT code, with a search for lower electronic states, 6 runs (64 to 119 atoms): 26 to 72 s each on 16 vCPUs (AMD EPYC, Intel Xeon)."]}